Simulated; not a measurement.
{"formula": "MgCdSi2P4", "space_group": "I-4", "property": "Raman spectrum", "method": {"name": "harmonic modes at Γ, from force constants, Born charges and Raman tensors by perturbation theory in r²SCAN, with Placzek's formula for a powder's areas at 532 nm and 300 K, off resonance", "program": "The DFT code, with our own scripts for the modes, their symmetries and their areas", "known_error": "In our tests on 40 insulators, half of 110 measured Raman lines were met within 1.4%, and nine in ten within 7%; the line of largest area was the one that is measured strongest in 8 of 10 crystals (whose spectra we took from memory), and no efficiency was set against a measured one."}, "notes": ["Strongest means of largest area. Widths aren't calculated, and a narrow line may stand taller.", "Only a few kinds of bond are examined in naming a mode's motion, so it may also stretch others.", "The remaining notes are on the crystal's structure and ground state.", "The gap in r²SCAN is typically 20 to 30% too narrow, by our tests."], "caution": "Some of these results are doubtful; see the notes after them.", "structure": {"cell": {"a": 5.702, "c": 10.355}, "sites": [["Mg", "2a", 0, 0, 0], ["Cd", "2c", 0, 0.5, 0.25], ["Si", "2b", 0, 0, 0.5], ["Si", "2d", 0, 0.5, 0.75], ["P", "8g", 0.2056, 0.253, 0.6231]], "relaxed_in": "r²SCAN", "starting_structure": "a calculated one from the Open Quantum Materials Database"}, "values": {"lines_allowed_by_symmetry": 15, "strongest_line_cm-1": 189, "strongest_line_percent_of_area": 43, "strongest_line_efficiency_1e-9_per_cm_per_sr": 470, "total_efficiency_1e-9_per_cm_per_sr": 1100, "lines": [{"frequency_cm-1": 92, "symmetry": "E", "area_percent_of_strongest": 16, "kinetic_energy_and_motion": "Cd 44%, P 32%, Mg 15%"}, {"frequency_cm-1": 101, "symmetry": "B", "area_percent_of_strongest": 26, "kinetic_energy_and_motion": "Cd 58%, P 20%, Si 19%"}, {"frequency_cm-1": 172, "symmetry": "B", "area_percent_of_strongest": 17, "kinetic_energy_and_motion": "Mg 54%, P 26%, Si 20%"}, {"frequency_cm-1": 189, "symmetry": "E", "area_percent_of_strongest": 100, "kinetic_energy_and_motion": "P 45%, Si 29%, Mg 17%"}, {"frequency_cm-1": 258, "symmetry": "E", "area_percent_of_strongest": 8, "kinetic_energy_and_motion": "P 63%, Si 23%"}, {"frequency_cm-1": 288, "symmetry": "A", "area_percent_of_strongest": 7, "kinetic_energy_and_motion": "P 100%"}, {"frequency_cm-1": 301, "symmetry": "B", "area_percent_of_strongest": 30, "kinetic_energy_and_motion": "P 78%"}, {"frequency_cm-1": 324, "symmetry": "A", "area_percent_of_strongest": 1, "kinetic_energy_and_motion": "P 100%"}, {"frequency_cm-1": 337, "symmetry": "E", "area_percent_of_strongest": 2, "kinetic_energy_and_motion": "Mg 57%, P 35%"}, {"frequency_cm-1": 357, "symmetry": "B", "area_percent_of_strongest": 8, "kinetic_energy_and_motion": "P 45%, Mg 32%, Si 22%"}, {"frequency_cm-1": 381, "symmetry": "A", "area_percent_of_strongest": 9, "kinetic_energy_and_motion": "P 100%; stretches Si–P"}, {"frequency_cm-1": 443, "symmetry": "B", "area_percent_of_strongest": 2, "kinetic_energy_and_motion": "Si 63%, P 37%; stretches Si–P"}, {"frequency_cm-1": 453, "symmetry": "E", "area_percent_of_strongest": 1, "kinetic_energy_and_motion": "Si 58%, P 41%; stretches Si–P"}, {"frequency_cm-1": 476, "symmetry": "B", "area_percent_of_strongest": 2, "kinetic_energy_and_motion": "P 55%, Si 45%; stretches Si–P"}, {"frequency_cm-1": 480, "symmetry": "E", "area_percent_of_strongest": 4, "kinetic_energy_and_motion": "Si 54%, P 45%; stretches Si–P"}], "optical_modes_by_where_symmetry_allows_them": {"Raman": "3A", "Raman and infrared": "6B + 6E"}, "mean_electronic_permittivity": 8.64}, "ground_state": {"method": "r²SCAN", "program": "dft", "energy_above_hull_meV_per_atom": 0, "magnetic_order": "none"}, "notes_on_the_results": {"notes": ["For the three strongest lines, the sites with at least 15% of the kinetic energy are: P (45%), Si2 (22%) and Mg (17%) in the E line at 189 cm⁻¹; P (78%) in the B line at 301 cm⁻¹; Cd (58%) and P (20%) in the B line at 101 cm⁻¹. An element's sites are numbered in the structure's order.", "With a least direct gap of only 1.72 eV in r²SCAN, the Raman strengths are rough, and in our test a gap of 1.2 eV gave ZnO the wrong strongest line. They grow fast as a gap narrows, so any error in the gap shows in them, and a laser of 2.33 eV that is near the real gap, or above it, gives other strengths, by resonance.", "Polar modes are given at their transverse frequencies, with only the Raman area that is scattered within about 15 cm⁻¹ of those. Their longitudinal and oblique waves scatter at other frequencies, up to 512 cm⁻¹, and are left out of the lines, the total and the shares.", "A separate calculation of its harmonic spectrum, by frozen waves, found no imaginary mode at its own wavevectors."]}, "run_times": {"this_property": ["r²SCAN DFPT Γ-point phonons, permittivity and Born charges with their ground state (8 atoms, 5×5×5 k-mesh, further k-points of its own for the field's response): 2.2 min on 4 vCPUs (Intel Xeon Platinum 8488C).", "r²SCAN DFPT Raman tensors and χ⁽²⁾ with their ground state (8 atoms, 4×4×4 k-mesh, 7×7×7 k-mesh for the density and further k-points of its own for the field's response): 4.9 min on 16 vCPUs (AMD EPYC).", "Together these used 88 vCPU-minutes."]}}